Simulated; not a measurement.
{"formula": "Ba2AuScO4", "space_group": "P4/mmm", "property": "relaxed structure and formation energy", "method": {"name": "r²SCAN", "program": "dft", "known_error": "On oxides and halides in our tests, it missed measured formation enthalpies by 0.07 eV per atom and volumes by 1% on average. Its competing phases and elements may have used one too. Put on one zero, their energies agreed within 0.13 meV per atom in nine of ten, but about one magnetic run in fifty ended in another state."}, "notes": ["A learned potential took the relaxation's first steps, and DFT finished it. No distortion of lower symmetry was looked for, except any that an order of spins or orbitals brings, so the crystal may be unstable against one.", "The values with spin–orbit coupling rest on a further run, with no atom moved. All the others leave it out.", "The hull is built from a list of measured and predicted phases of these elements, in the same method. Most of those were relaxed by a learned potential and then loosely by DFT, which in a few left the potential's cell as it was.", "In our tests the cohesive energies of 22 transition metals missed by 0.4 eV per atom on average, and a compound carries its elements' errors in proportion.", "A label such as O1 counts that element's sites, in the structure's order.", "Our list of phases has no other structure of this formula, so none was compared.", "In our tests on compounds of Rh, Ir, Pd, Pt or Au with oxygen or a halogen, the gap in r²SCAN was typically 30 to 50% narrower than HSE06's, which may itself be too wide.", "With spin–orbit coupling a gap in r²SCAN is usually too narrow, so it needn't be nearer the real one than the gap without."], "values": {"formation_energy_eV_per_atom": -2.764, "energy_above_hull_meV_per_atom": 0, "cohesive_energy_eV_per_atom": 5.62, "band_gap_eV": 2.22, "gap_is_direct": false, "least_direct_gap_eV": 2.29, "density_g_per_cm3": 6.79, "volume_Å3_per_atom": 17.74, "magnetic_order": "none", "formation_energy_with_spin_orbit_eV_per_atom": -2.763, "band_gap_with_spin_orbit_eV": 2.07, "least_direct_gap_with_spin_orbit_eV": 2.22, "dimensions_of_bonding": 3, "is_polar": false, "nearest_neighbours_Å": {"Au–O": 1.99, "Sc–O": 2.06, "Ba–O": 2.78}, "neighbours": {"Ba": "8 O (4 at 2.78 and 4 at 2.93 Å)", "Au": "2 O at 1.99 Å (180° apart)", "Sc": "6 O (4 at 2.06 and 2 at 2.17 Å) [ScO₆ octahedron]", "O1": "2 Sc at 2.06 Å (180° apart) and 4 Ba at 2.78 Å", "O2": "1 Au at 1.99 Å, 1 Sc at 2.17 Å (Au–O–Sc 180°) and 4 Ba at 2.93 Å"}, "shortest_distances_of_other_pairs_Å": {"Ba–Sc": 3.46, "Ba–Au": 3.71, "Ba–Ba": 3.74}, "lowest_mixture_of_other_formulas": [{"formula": "Ba2AuO3", "space_group": "Cmcm", "share_of_atoms": 0.375, "formation_energy_eV_per_atom": -2.098, "structure_is_by_analogy": true}, {"formula": "Ba3Sc4O9", "space_group": "R-3", "share_of_atoms": 0.333, "formation_energy_eV_per_atom": -3.522, "structure_is_by_analogy": true}, {"formula": "Ba3Sc2O6", "space_group": "I4/mmm", "share_of_atoms": 0.229, "formation_energy_eV_per_atom": -3.325, "structure_is_from": "OQMD"}, {"formula": "Au", "share_of_atoms": 0.062}], "energy_above_that_mixture_meV_per_atom": -41}, "structure": {"cell": {"a": 4.127, "c": 8.333}, "sites": [["Ba", "2g", 0, 0, 0.2758], ["Au", "1c", 0.5, 0.5, 0], ["Sc", "1d", 0.5, 0.5, 0.5], ["O", "2e", 0, 0.5, 0.5], ["O", "2h", 0.5, 0.5, 0.2393]], "relaxed_in": "r²SCAN", "before_relaxation": {"source": "a calculated one, made by putting other elements into a structure from the Materials Project or the Crystallography Open Database and relaxing it with the learned potential PET-OMat", "space_group": "P4/mmm", "cell": {"a": 4.172, "c": 8.43}, "sites": [["Ba", "2g", 0, 0, 0.2762], ["Au", "1c", 0.5, 0.5, 0], ["Sc", "1d", 0.5, 0.5, 0.5], ["O", "2e", 0, 0.5, 0.5], ["O", "2h", 0.5, 0.5, 0.2386]]}}, "notes_on_the_results": {"notes": ["The formation energy is relative to bcc Ba, fcc Au, hcp Sc (ferromagnetic in r²SCAN, unlike the real metal; the moments lower it by about 40 meV per atom) and O₂ molecules.", "The relaxed crystal is itself among the listed phases, one from our own calculations.", "No moments survive from a start with parallel spins.", "The band gap is indirect, from Z to X. The least direct gap lies at X."]}, "run_times": {"relaxation_and_ground_state": ["r²SCAN single point, 3 runs (8 atoms): from 4 s (75 k-points) to 16 s (294 k-points) on 4 vCPUs (Intel Xeon), summing to 28 s.", "r²SCAN relaxation (8 atoms, 64 k-points, 6 steps): 11 s on 4 vCPUs (Intel Xeon 6975P-C).", "r²SCAN single point with band energies, 2 runs (8 atoms, 64 k-points): 6 s (bands at 14 k-points) and 7 s (bands at 65 k-points) on 4 vCPUs (AMD EPYC 9R45).", "r²SCAN+SOC single point with band energies, 2 runs (8 atoms, 75 k-points): 10 s (bands at 10 k-points) and 18 s (with a search for the band edges over many further k-points) on 4 vCPUs.", "Together these used 5.3 vCPU-minutes."]}}